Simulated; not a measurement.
{"formula": "InAl7N8", "space_group": "Cm", "property": "a dopant's or impurity's charge states, levels and formation energy", "of": {"defect": "Ni on In's site"}, "series": ["Guests on In's site in InAl7N8 (Cm)", "Ni on In's site in different crystals"], "results": {"r²SCAN": {"method": {"name": "r²SCAN supercell at one k-point, searched from several starting structures in PBEsol, corrected for its size, and set against HSE06's band edges, with the energies of the states that are stable or nearly so from a larger supercell of 128 atoms", "program": "VASP 6.6.1 for the supercells and the alignment of the band edges, and our DFT code for the host's permittivities, gap in HSE06 and competing phases, with our own scripts for the search, the relaxations and the size correction", "known_error": "As it's run here, against 45 measured levels of 3d metals on a site (19 in Si or Ge), this method was 0.21 eV off on average, or 17% of the gap (101% at worst), and mostly too high, where guessing mid-gap is 24% off. Any that it didn't find in the gap (8) count as at its edge. That missed our pass mark, since it often mistook the change from one guest to another. As it's run here, 30 levels of 3d metals were 0.19 eV from measured ones on average, or 22% of their mean depth, and mostly too high. Any that it didn't find in the gap (1) count as at its edge. The tests of the method as it's run here weren't blind: the calculation, and our rules for which values count, were refined after results on those cases had been seen, though nothing was fitted to them. With earlier builds and no larger supercell, a blind test passed our mark on 28 levels of Ti to Cu, nearly all in tetrahedral semiconductors, whose depths were 0.18 eV from measured ones on average (21% of the mean depth), though both in gaps of over 3.5 eV were 0.8 eV too high. Formation energies were checked only for 8 interstitial 3d metals in Si, and were 0.43 eV (16%) from measured ones on average, and mostly too low.", "formation_energies": "They are VASP's, all lowered by 0.02 eV, which is our DFT code's difference from it on single points at a charge of 0, each with its own elements. That is because VASP's PAW files here are lighter."}, "values": {"host_band_gap_in_HSE06_eV": 4.53, "stable_charges": [2, 1, 0, -1], "transition_levels": [{"charges": "+2/+1", "above_valence_band_eV": 0.11, "below_conduction_band_eV": 4.42}, {"charges": "+1/0", "above_valence_band_eV": 0.68, "below_conduction_band_eV": 3.85}, {"charges": "0/-1", "above_valence_band_eV": 2.71, "below_conduction_band_eV": 1.82}], "formation_energy_with_fermi_level_at_valence_band_top_eV": {"+2": 0.96, "+1": 1.07, "0": 1.76, "-1": 4.47, "-2": 9.07}, "formation_energy_with_fermi_level_in_mid_gap_eV": 1.76, "growth_for_these_energies": {"chemical_potentials_from_elements_at_0_K_eV": {"Ni": -0.6, "In": 0.0}, "in_equilibrium_with": ["the phases into which the crystal would decompose, in its place", "elemental In", "solid InN from the Materials Project", "solid Ni₃In₇ from the Materials Project"]}, "unpaired_electrons": {"+2": 1, "+1": 2, "0": 3, "-1": 2}, "capture_of_a_carrier": {"charge_before": -1, "captures": "hole", "zero_phonon_line_eV": 2.72, "relaxation_energy_eV": 0.53, "mean_phonon_energy_meV": 78, "huang_rhys_factor": 6.8, "classical_barrier_to_nonradiative_capture_eV": 2.28, "emission_peak_if_radiative_eV": 2.19, "emission_width_at_300_K_eV": 0.5}}, "bader_charges": {"method": "Bader's partition of r²SCAN's density in our DFT code, on VASP's structures and spins, in units of e. They are usually much smaller than formal charges.", "by_the_cell's_charge": {"+2": {"guest": 1.2, "atom_that_it_replaces": 1.54, "nearest_neighbours": [{"element": "N", "count": 4, "mean_charge": -1.88, "in_the_perfect_crystal": -2.27}]}, "+1": {"guest": 1.19, "atom_that_it_replaces": 1.54, "nearest_neighbours": [{"element": "N", "count": 4, "mean_charge": -2.02, "in_the_perfect_crystal": -2.27}]}, "0": {"guest": 1.18, "atom_that_it_replaces": 1.54, "nearest_neighbours": [{"element": "N", "count": 4, "mean_charge": -2.18, "in_the_perfect_crystal": -2.27}]}, "−1": {"guest": 1.01, "atom_that_it_replaces": 1.54, "nearest_neighbours": [{"element": "N", "count": 4, "mean_charge": -2.31, "in_the_perfect_crystal": -2.27}]}}}, "second_code": {"method": "Our DFT code repeated the stable states in r²SCAN as single points on VASP's structures and spins, with its own PAW files and its own energies of the elements. It then searched each for a lower electronic state, with the spin free and the atoms held. The structures, the band edges, any change in a larger supercell and any hydrogen-like estimate are taken from the first calculation, so those aren't checked.", "levels_above_valence_band": {"(+2/+1)": {"VASP_eV": 0.11, "dft_eV": 0.12, "difference_as_percent_of_the_gap": 0.4}, "(+1/0)": {"VASP_eV": 0.68, "dft_eV": 0.69, "difference_as_percent_of_the_gap": 0.2}, "(0/−1)": {"VASP_eV": 2.71, "dft_eV": 2.73, "difference_as_percent_of_the_gap": 0.2}}, "formation_energy_from_the_elements_in_mid_gap": {"VASP_eV": 1.18, "dft_eV": 1.15, "difference_as_percent": -2.0}, "search_by_charge": {"+2": "It found no state more than 0.05 eV lower.", "+1": "It found no state more than 0.05 eV lower.", "0": "It found no state more than 0.05 eV lower.", "−1": "It found no state more than 0.05 eV lower."}}}, "HSE06": {"method": {"name": "HSE06 supercell at one k-point, with the atoms relaxed from where r²SCAN left them after a search in PBEsol, and also from where the other hybrid did, and corrected for its size, with r²SCAN's changes of energy in a larger supercell of 128 atoms", "program": "Our DFT code, after the semilocal runs in VASP 6.6.1, with our own scripts for the search, the relaxations and the size correction", "known_error": "As it's run here, against 45 measured levels of 3d metals on a site (19 in Si or Ge), this method was 0.18 eV off on average, or 16% of the gap (101% at worst), where guessing mid-gap is 24% off. Any that it didn't find in the gap (7) count as at its edge. That missed our pass mark, since it often mistook the change from one guest to another. As it's run here, 30 levels of 3d metals were 0.18 eV from measured ones on average, or 21% of their mean depth. Any that it didn't find in the gap (5) count as at its edge. The tests of the method as it's run here weren't blind: the calculation, and our rules for which values count, were refined after results on those cases had been seen, though nothing was fitted to them."}, "values": {"host_band_gap_eV": 4.54, "stable_charges": [1, 0, -1], "transition_levels": [{"charges": "+1/0", "above_valence_band_eV": 0.13, "below_conduction_band_eV": 4.41}, {"charges": "0/-1", "above_valence_band_eV": 2.28, "below_conduction_band_eV": 2.26}], "capture_of_a_carrier": {"charge_before": -1, "captures": "hole", "zero_phonon_line_eV": 2.28, "relaxation_energy_eV": 0.63, "mean_phonon_energy_meV": 83, "huang_rhys_factor": 7.6, "classical_barrier_to_nonradiative_capture_eV": 1.09, "emission_peak_if_radiative_eV": 1.65, "emission_width_at_300_K_eV": 0.56}}}, "DD-RSH-CAM": {"method": {"name": "DD-RSH-CAM supercell at one k-point, with the atoms relaxed from where r²SCAN left them after a search in PBEsol, and corrected for its size, with r²SCAN's changes of energy in a larger supercell of 128 atoms", "program": "Our DFT code, after the semilocal runs in VASP 6.6.1, with our own scripts for the search, the relaxations and the size correction", "known_error": "As it's run here, against 42 measured levels of 3d metals on a site (19 in Si or Ge), this method was 0.23 eV off on average, or 19% of the gap (89% at worst), where guessing mid-gap is 24% off. Any that it didn't find in the gap (7) count as at its edge. That missed our pass mark, since it often mistook the change from one guest to another. It gave no value for 3 more. As it's run here, 27 levels of 3d metals were 0.44 eV from measured ones on average, or 51% of their mean depth. We count that as a miss. Any that it didn't find in the gap (7) count as at its edge. It gave no value for 3 more, which may be the harder ones. The tests of the method as it's run here weren't blind: the calculation, and our rules for which values count, were refined after results on those cases had been seen, though nothing was fitted to them."}, "values": {"host_band_gap_eV": 5.22, "stable_charges": [1, 0, -1], "transition_levels": [{"charges": "+1/0", "above_valence_band_eV": 0.32, "below_conduction_band_eV": 4.9}, {"charges": "0/-1", "above_valence_band_eV": 2.37, "below_conduction_band_eV": 2.85}], "capture_of_a_carrier": {"charge_before": 0, "captures": "electron", "zero_phonon_line_eV": 2.85, "relaxation_energy_eV": 0.81, "mean_phonon_energy_meV": 89, "huang_rhys_factor": 9.1, "classical_barrier_to_nonradiative_capture_eV": 1.27, "emission_peak_if_radiative_eV": 2.03, "emission_width_at_300_K_eV": 0.65}}}}, "formation_energy_from_the_elements_in_mid_gap": {"about": "The guest comes from its element at 0 K, and any atom that it replaces returns to its own, so no compound limits their chemical potentials. The Fermi level is in the middle of HSE06's gap, and each method has its own lowest charge there. The elements have r²SCAN's structures and magnetic orders in each method, but for weak moments and moves worth under 0.05 eV, and any change that r²SCAN found in a larger supercell is added in each. Unless it's noted otherwise, the r²SCAN and rev-vdW-DF2 values are VASP's, shifted by our DFT code's difference from it on single points in r²SCAN. The HSE06 value comes from the same code and supercells as its levels, with no dispersion forces. The rev-vdW-DF2 value comes from single points in VASP on r²SCAN's structures and spins, at each charge within 0.5 eV of the lowest in r²SCAN. HSE06's and rev-vdW-DF2's formation energies haven't been checked against measurements. HSE06's value rests on elemental Ni, and a hybrid is poorly suited to a magnetic metal.", "r²SCAN": {"program": "VASP, shifted towards our DFT code", "charge": 0, "energy_eV": 1.15}, "HSE06": {"program": "our DFT code", "charge": 0, "energy_eV": 0.72, "by_charge_with_fermi_level_at_valence_band_top_eV": {"+1": 0.59, "0": 0.72, "−1": 3.0}}, "rev-vdW-DF2": {"program": "VASP, shifted towards our DFT code", "charge": 0, "energy_eV": 1.32}, "agreement": {"on_the_sign": "they agree", "spread_eV": 0.6, "spread_as_percent_of_the_mean_size": 56}}, "explaining_quantities": {"about": "These are for the first supercell, and the charges that came out stable, except those whose energy is only an estimate. Each functional relaxes from the last one's structure, and stops once it's predicted to gain under 8 meV more (16 in r²SCAN, after its first step), so distances may be a few hundredths of an Å off its own minimum, or still the last one's. One k-point can split bonds that should be equal, by as much as 6% for a soft centre in a narrow gap, and so a splitting of that size doesn't show a real distortion. A guest's move off its site may be false too. Orbitals are Kohn–Sham ones at the supercell's one k-point, which misses the band edges, and count from that functional's own valence-band top with no correction for the cell's charge, so they aren't transition levels. The nearest atoms needn't all be bonded.", "host_band_edges_on_r²SCAN's_structure_with_the_mean_potentials_aligned": {"r²SCAN": {"valence_band_top_eV": 0.0, "conduction_band_bottom_eV": 3.81}, "HSE06": {"valence_band_top_eV": -0.63, "conduction_band_bottom_eV": 3.9}}, "host_static_permittivity_in_r²SCAN_principal_values": [8.3, 8.3, 9.5], "r²SCAN": {"moments_and_shares": "within VASP's atomic spheres", "nearest_atoms_of_the_replaced_atom_Å": {"N": [2.08, 2.08, 2.09, 2.11]}, "by_charge": {"+2": {"nearest_atoms_Å": {"N": [1.85, 1.85, 1.86, 1.87]}, "guest_off_its_site_Å": 0.04, "largest_move_of_a_host_atom_Å": 0.27, "the_cell's_moment_μB": 1, "moment_on_the_guest_μB": 0.69, "highest_filled_orbital": {"eV": -0.15, "percent_on_the_guest": 32}, "lowest_empty_orbital": {"eV": 0.35, "percent_on_the_guest": 41}}, "+1": {"nearest_atoms_Å": {"N": [1.88, 1.88, 1.9, 1.93]}, "guest_off_its_site_Å": 0.01, "largest_move_of_a_host_atom_Å": 0.2, "the_cell's_moment_μB": 2, "moment_on_the_guest_μB": 1.29, "highest_filled_orbital": {"eV": 0.15, "percent_on_the_guest": 30}, "lowest_empty_orbital": {"eV": 0.41, "percent_on_the_guest": 38}}, "0": {"nearest_atoms_Å": {"N": [1.93, 1.93, 1.94, 1.96]}, "guest_off_its_site_Å": 0.01, "largest_move_of_a_host_atom_Å": 0.16, "the_cell's_moment_μB": 3, "moment_on_the_guest_μB": 1.78, "highest_filled_orbital": {"eV": 0.31, "percent_on_the_guest": 31}, "lowest_empty_orbital": {"eV": 2.0, "percent_on_the_guest": 72}}, "-1": {"nearest_atoms_Å": {"N": [1.99, 2.0, 2.0, 2.03]}, "guest_off_its_site_Å": 0.05, "largest_move_of_a_host_atom_Å": 0.11, "the_cell's_moment_μB": 2, "moment_on_the_guest_μB": 1.55, "highest_filled_orbital": {"eV": 1.78, "percent_on_the_guest": 72}, "lowest_empty_orbital": {"eV": 3.3, "percent_on_the_guest": 84}}}}, "HSE06": {"moments_and_shares": "Hirshfeld's and Voronoi's, in our DFT code", "nearest_atoms_of_the_replaced_atom_Å": {"N": [2.08, 2.08, 2.08, 2.11]}, "by_charge": {"+1": {"nearest_atoms_Å": {"N": [1.88, 1.88, 1.89, 1.92]}, "guest_off_its_site_Å": 0.01, "largest_move_of_a_host_atom_Å": 0.2, "the_cell's_moment_μB": 2, "moment_on_the_guest_μB": 1.62, "highest_filled_orbital": {"eV": -0.07, "percent_on_the_guest": 5}, "lowest_empty_orbital": {"eV": 0.9, "percent_on_the_guest": 19}}, "0": {"nearest_atoms_Å": {"N": [1.92, 1.92, 1.93, 1.95]}, "guest_off_its_site_Å": 0.02, "largest_move_of_a_host_atom_Å": 0.17, "the_cell's_moment_μB": 3, "moment_on_the_guest_μB": 1.96, "highest_filled_orbital": {"eV": 0.05, "percent_on_the_guest": 8}, "lowest_empty_orbital": {"eV": 3.15, "percent_on_the_guest": 61}}, "-1": {"nearest_atoms_Å": {"N": [2.0, 2.0, 2.0, 2.03]}, "guest_off_its_site_Å": 0.03, "largest_move_of_a_host_atom_Å": 0.09, "the_cell's_moment_μB": 2, "moment_on_the_guest_μB": 1.67, "highest_filled_orbital": {"eV": 1.12, "percent_on_the_guest": 42}, "lowest_empty_orbital": {"eV": 4.83, "percent_on_the_guest": 70}}}}, "DD-RSH-CAM": {"moments_and_shares": "Hirshfeld's and Voronoi's, in our DFT code", "nearest_atoms_of_the_replaced_atom_Å": {"N": [2.08, 2.08, 2.08, 2.11]}, "by_charge": {"+1": {"nearest_atoms_Å": {"N": [1.88, 1.89, 1.91, 2.01]}, "guest_off_its_site_Å": 0.04, "largest_move_of_a_host_atom_Å": 0.19, "the_cell's_moment_μB": 2, "moment_on_the_guest_μB": 2.18, "highest_filled_orbital": {"eV": -0.13, "percent_on_the_guest": 1}, "lowest_empty_orbital": {"eV": 1.71, "percent_on_the_guest": 8}}, "0": {"nearest_atoms_Å": {"N": [1.91, 1.91, 1.92, 1.95]}, "guest_off_its_site_Å": 0.02, "largest_move_of_a_host_atom_Å": 0.18, "the_cell's_moment_μB": 3, "moment_on_the_guest_μB": 2.29, "highest_filled_orbital": {"eV": -0.07, "percent_on_the_guest": 1}, "lowest_empty_orbital": {"eV": 4.83, "percent_on_the_guest": 64}}, "-1": {"nearest_atoms_Å": {"N": [2.01, 2.01, 2.02, 2.05]}, "guest_off_its_site_Å": 0.02, "largest_move_of_a_host_atom_Å": 0.08, "the_cell's_moment_μB": 2, "moment_on_the_guest_μB": 1.83, "highest_filled_orbital": {"eV": 0.52, "percent_on_the_guest": 21}, "lowest_empty_orbital": {"eV": 6.41, "percent_on_the_guest": 1}}}}}, "structure": {"host": {"relaxed_in": "r²SCAN", "relaxed_by": "our DFT code", "cell": {"a": 10.17, "b": 6.315, "c": 7.464, "beta": 132.77}, "sites": [["In", "2a", 0, 0, 0], ["Al", "2a", 0.0872, 0, 0.6678], ["Al", "2a", 0.5008, 0, 0.0076], ["Al", "2a", 0.5767, 0, 0.6676], ["Al", "4b", 0.2497, 0.2528, 0.5039], ["Al", "4b", 0.3373, 0.2498, 0.1753], ["N", "2a", 0.2086, 0, 0.0022], ["N", "2a", 0.277, 0, 0.6695], ["N", "2a", 0.6919, 0, 0.0059], ["N", "2a", 0.7506, 0, 0.6437], ["N", "4b", 0.0273, 0.2674, 0.1858], ["N", "4b", 0.439, 0.2528, 0.5054]], "starting_structure": "an ordered model of a disordered alloy, made by putting other elements into a structure from the Materials Project or the Crystallography Open Database and relaxing it with the learned potential PET-OMat"}, "defect_in_r²SCAN": {"supercell_vectors_Å": [[-5.07, 6.315, 5.478], [5.07, 6.315, -5.478], [-5.1, 6.315, -5.481]], "the_16_nearest_atoms_from_the_guest_by_charge_Å": {"+2": [["N", -0.55, 1.49, 0.94], ["N", -0.55, -1.49, 0.94], ["N", -0.61, 0.0, -1.76], ["N", 1.87, 0.0, 0.03], ["Al", -2.55, 1.53, 0.95], ["Al", -2.54, -1.53, 0.95], ["Al", 0.03, -1.59, -2.69], ["Al", 0.03, 1.59, -2.69], ["Al", 2.53, 0.0, -1.85], ["Al", 2.5, 1.61, 0.99], ["Al", 2.5, -1.61, 0.99], ["Al", 0.03, 3.15, -0.01], ["Al", 0.03, -3.15, -0.01], ["Al", -2.61, 0.0, -1.78], ["N", -3.18, 0.0, 0.03], ["Al", 0.04, 1.55, 2.8]], "+1": [["N", -0.6, -1.51, 0.94], ["N", -0.62, 1.51, 0.94], ["N", -0.66, 0.01, -1.78], ["N", 1.93, -0.01, 0.0], ["Al", 2.49, 1.57, 0.96], ["Al", -0.01, -1.57, -2.69], ["Al", 2.5, -1.58, 0.96], ["Al", -0.01, 1.57, -2.69], ["Al", 2.52, 0.0, -1.83], ["Al", -2.56, -1.53, 0.94], ["Al", 0.0, 3.13, -0.01], ["Al", 0.01, -3.13, -0.01], ["Al", -2.56, 1.54, 0.94], ["Al", -2.61, 0.0, -1.79], ["Al", 0.01, 1.55, 2.76], ["Al", 0.01, -1.55, 2.77]], "0": [["N", -0.61, 1.58, 0.94], ["N", -0.61, -1.58, 0.94], ["N", -0.68, 0.0, -1.82], ["N", 1.96, 0.0, 0.01], ["Al", 2.49, 1.57, 0.94], ["Al", 2.49, -1.57, 0.94], ["Al", 2.52, 0.0, -1.82], ["Al", -2.52, -1.55, 0.92], ["Al", -2.52, 1.55, 0.92], ["Al", -0.03, -1.56, -2.69], ["Al", -0.03, 1.56, -2.69], ["Al", -0.02, -3.13, 0.01], ["Al", -0.02, 3.13, 0.01], ["Al", -0.01, 1.57, 2.73], ["Al", -0.01, -1.57, 2.73], ["Al", -2.6, 0.0, -1.8]], "-1": [["N", -0.69, 0.0, -1.87], ["N", -0.6, 1.61, 1.03], ["N", -0.6, -1.61, 1.03], ["N", 2.03, 0.0, 0.07], ["Al", -0.01, 1.54, -2.65], ["Al", -0.01, -1.55, -2.65], ["Al", 2.54, 0.0, -1.74], ["Al", -2.48, -1.55, 0.99], ["Al", -2.48, 1.55, 0.99], ["Al", 2.51, 1.55, 0.99], ["Al", 2.5, -1.55, 0.99], ["Al", -2.57, 0.0, -1.76], ["Al", -0.01, 3.11, 0.09], ["Al", -0.01, -3.11, 0.09], ["N", -3.17, 0.0, 0.08], ["Al", 0.01, 1.57, 2.78]]}}}, "notes": {"on all the methods": ["Charges from +3 to −3 were calculated, in a supercell of 64 atoms whose images lie 9.8 Å apart. There, at one mean-value k-point, away from Γ, VASP relaxed 84 defect structures with PBEsol, and then, with r²SCAN, the best at each charge that the defect held. A relaxation stops, often at its first step in the second functional, once it is predicted to gain under 4 meV more in the first or 8 meV in the second (16 after its first step), and that gain is counted. One that runs out of steps may have up to 50 meV left. The size correction (after Kumagai and Oba) uses a static permittivity of 8.3 to 9.5 by axis. Of the structures in PBEsol, 32 began from random distortions, at charges of +3, +2, +1, 0, −1 and −2. Where PBEsol left other forms near the best there, the lowest few were relaxed in r²SCAN too. Last, five in PBEsol began from the best structure of a nearby charge. That stage found no clearly lower state that is counted.", "Only the nearest neighbours are listed, so longer bonds may be left out.", "Every value leaves out spin–orbit coupling, which in r²SCAN hardly changes the host's gap.", "The host was relaxed with its symmetry kept. On a coarser k-mesh that both codes took, VASP's gap with the supercell's PAW files differs from our DFT code's in HSE06 by −0.011 eV (−0.2%), and in DD-RSH-CAM by −0.041 eV (−0.8%). The conduction-band bottom is set by our DFT code's gap, so depths below it from VASP's cells would change by as much against VASP's own.", "DD-RSH-CAM's share of exact exchange comes from the electronic permittivity in r²SCAN, and wasn't made self-consistent. Fitted to the screening in the random-phase approximation on r²SCAN's bands, its inverse range is 1.43 Å⁻¹.", "The search can still miss a lower structure. In 91 settled defects of a random sample, twelve further random starting structures at each charge that they held lowered the least energy at some Fermi level by over 0.1 eV in 11, in r²SCAN's first supercell. The median of those falls was 0.4 eV (17% of the gap), and the largest 1.9 eV. Counting unstable charges too, 27 of 424 states fell by over 0.1 eV. This record's values include no such further random structures.", "To scale any error here, 0.1 eV is 2.2% of this crystal's gap in HSE06. The tests and other runs of ours that the methods' notes cite mostly used earlier builds of the programs."], "on r²SCAN": ["Aligned by the mean electrostatic potential, HSE06's valence-band top lies 0.63 eV below r²SCAN's, and its conduction-band bottom 0.09 eV above r²SCAN's, whose gap is 3.81 eV with the supercell's settings. Unless it is said below, a deep level stays put while those edges move, so its depth changes by that edge's shift.", "With r²SCAN, VASP also relaxed the states that are stable or nearly so in a larger supercell, of 128 atoms whose images lie 12.0 Å apart, and corrected them likewise. That changed their energies by +0.19 eV at +2, +0.09 eV at +1, +0.03 eV at 0, +0.07 eV at −1 and 0.00 eV at −2. The results include those changes, while the structures and the relaxation that follows a capture are the first cell's. Any other charge takes the change of the nearest one that was repeated. Counting from the valence-band top, the first cell alone gave (+2/+1) at 0.21 eV; (+1/0) at 0.74 eV; (0/−1) at 2.68 eV.", "At a charge of −1, with two unpaired electrons and 85% of the atoms' spin on one Ni, it has 4 N at 1.99 to 2.03 Å, where In had 4 N at 2.08 to 2.11 Å. At a charge of 0, with three unpaired electrons and 69% of the atoms' spin on one Ni, it has 4 N at 1.94 Å, where In had 4 N at 2.08 to 2.11 Å. At a charge of +1, with two unpaired electrons and 69% of the atoms' spin on one Ni, it has 4 N at 1.88 to 1.93 Å, where In had 4 N at 2.08 to 2.11 Å. At a charge of +2, with one unpaired electron and 66% of the atoms' spin on one Ni, it has 4 N at 1.86 Å, where In had 4 N at 2.08 to 2.11 Å.", "By these energies the crystal can't form from N₂ at 1000 K and 1 bar (−1.03 eV for N), so, of the growths that its competing phases allow, the one that needs the least of that gas is taken, whether or not it is the best. These energies put the crystal 45 meV per atom above its competing phases of other formulas, so it is taken as level with them, which narrows the chemical potentials' range or fixes them.", "At a charge of −1 the defect can capture a hole from the valence-band top, which frees 2.72 eV. The atoms then move, by 0.9 amu^½ Å in mass-weighted distance, and give 0.53 eV to phonons, so the emission peaks at 2.19 eV. Of that relaxation, 0.23 eV is the correction for the cell's size, mostly for the ions' polarisation beyond it. The motion and its forces are only those within the cell. By the forces that set off that motion, the phonons' mean energy is 78 meV, and so the Huang–Rhys factor is 6.8. That makes the band 0.48 eV wide at half its height in the cold, and 0.50 eV at 300 K. The two states' parabolas cross 2.3 eV up, which is the classical barrier to capture without light. Any error in HSE06's gap passes into these energies. Stiff modes rule the phonons' mean energy, so the Huang–Rhys factor is a lower bound. This isn't the light of a transition within Ni's own d or f shells, which wasn't calculated. In our tests of an earlier version of this method in GaN, emission peaks were 0.15 to 0.9 eV too low, or 4 to 26% of its gap.", "Where Ni has a partly filled d or f shell, its levels are less sure, since r²SCAN misplaces such a shell. That near the valence-band top, and at so high a charge, (+2/+1) may not lie in the gap at all, given the error of the correction for the cell's size.", "With the Fermi level at the valence-band top, the formation energy is 14.72 eV at a charge of −3. By these runs that charge is never stable, and in a larger cell the defect may not keep it.", "With the Fermi level less than 0.06 eV below the conduction-band bottom its energy is below zero, so it would form until it had pushed the Fermi level back.", "At a charge of +3, where it isn't stable, the last carriers may be the band's own, which only so small a cell holds near the defect. The level (+2/+1) lies inside r²SCAN's own valence band, and would leave the gap if it moved with that edge to HSE06's. HSE06 often makes so wide a gap too narrow, by a few tenths of an eV or, in the widest, by over 2 eV, so levels may lie further from one edge or both than is given, and one just inside the true gap may be missed. The edges' error also passes into the formation energies of charged states, and of those with a shallow or localised carrier.", "The chemical potentials rest on energies at 0 K in r²SCAN, by our DFT code, of the elements, the host and any competing phases, each relaxed within its symmetry and searched for lower magnetic states in small cells. Those phases were picked from lists of known and predicted crystals by earlier calculations and learned potentials' estimates, so one may have been missed. Unmeasured cells that seem to be only the host with a little of the guest weren't counted.", "The potentials depend on a compound of which our lists have no measured structure. If it isn't really so stable, the defect would usually cost less."], "on HSE06": ["Our DFT code then relaxed the perfect cell and nine of the defect's structures in HSE06, on the same lattice. The perfect cell's atoms moved by up to 0.01 Å, which gained 0.01 eV, and the defect's structures were given the same moves beforehand. The valence-band top and the gap of 4.54 eV are HSE06's by our DFT code for the crystal's own cell, whose atoms were relaxed likewise, but on a k-mesh and with its symmetry kept. That widened the gap by 0.01 eV.", "At each structure's end our DFT code searched for a lower electronic state, with the net spin free. The atoms were held in that search, so it can miss a state that is lower only once they have moved. For the states that count it found none more than 0.03 eV lower.", "At a charge of +3 the defect was also relaxed from the structure and spin that it has in DD-RSH-CAM, which gave no clearly lower state that it holds tightly.", "With r²SCAN, VASP also relaxed the states that are stable or nearly so in a larger supercell, of 128 atoms whose images lie 12.0 Å apart, and corrected them likewise. That changed their energies by +0.19 eV at +2, +0.09 eV at +1, +0.03 eV at 0, +0.07 eV at −1 and 0.00 eV at −2. HSE06 wasn't run in that cell, and its energies at those charges are given the same changes. Any other charge takes the change of the nearest one that was repeated.", "As the Fermi level rises through the gap, the defect's charge goes from +1 to 0, then −1. (+1/0) lies 0.13 eV above the valence-band top and 4.41 eV below the conduction-band bottom. (0/−1) lies 2.28 eV above the valence-band top and 2.26 eV below the conduction-band bottom.", "Counting from the valence-band top, the study from r²SCAN's energies, in HSE06's gap of 4.53 eV on r²SCAN's structure, has (+2/+1) at 0.11 eV; (+1/0) at 0.68 eV; (0/−1) at 2.72 eV.", "At a charge of −1, with two unpaired electrons and 84% of the atoms' spin on one Ni, it has 4 N at 2.00 to 2.03 Å, where In had 4 N at 2.07 to 2.10 Å. At a charge of 0, with three unpaired electrons and 65% of the atoms' spin on one Ni, it has 4 N at 1.92 to 1.95 Å, where In had 4 N at 2.07 to 2.10 Å. At a charge of +1, with two unpaired electrons and 67% of the atoms' spin on one Ni, it has 4 N at 1.88 to 1.92 Å, where In had 4 N at 2.07 to 2.10 Å.", "The defect's own relaxation in HSE06 gained 0.05 eV at +3, 0.01 eV at +2, 0.01 eV at +1, 0.01 eV at 0, 0.01 eV at −1, 0.03 eV at −2 and 0.03 eV at −3.", "At a charge of −1 the defect can capture a hole from the valence-band top, which frees 2.28 eV. The atoms then move, by 0.9 amu^½ Å in mass-weighted distance, and give 0.63 eV to phonons, so the emission peaks at 1.65 eV. Of that relaxation, 0.23 eV is the correction for the cell's size, mostly for the ions' polarisation beyond it. The motion and its forces are only those within the cell. By the forces that set off that motion, the phonons' mean energy is 83 meV, and so the Huang–Rhys factor is 7.6. That makes the band 0.54 eV wide at half its height in the cold, and 0.56 eV at 300 K. The two states' parabolas cross 1.1 eV up, which is the classical barrier to capture without light. Any error in HSE06's gap passes into these energies. Stiff modes rule the phonons' mean energy, so the Huang–Rhys factor is a lower bound. This isn't the light of a transition within Ni's own d or f shells, which wasn't calculated. This hybrid's light, as it's calculated here, wasn't checked against measurement.", "Where Ni has a partly filled d or f shell, its levels are less sure, since its starting structures and spins come from semilocal functionals, and a hybrid too can misplace such a shell.", "HSE06 often makes so wide a gap too narrow, by a few tenths of an eV or, in the widest, by over 2 eV, so levels may lie further from one edge or both than is given, and one just inside the true gap may be missed."], "on DD-RSH-CAM": ["Our DFT code then relaxed the perfect cell and eight of the defect's structures in DD-RSH-CAM, on the same lattice. The perfect cell's atoms moved by up to 0.01 Å, which gained 0.01 eV, and the defect's structures were given the same moves beforehand. The valence-band top and the gap of 5.22 eV are DD-RSH-CAM's by our DFT code for the crystal's own cell, whose atoms were relaxed likewise, but on a k-mesh and with its symmetry kept. That widened the gap by 0.01 eV. DD-RSH-CAM's share of exact exchange falls from 100% at short range to 22% at long range, which is the inverse of the crystal's electronic permittivity, and is half way between at 0.3 Å.", "At each structure's end our DFT code searched for a lower electronic state, with the net spin free. The atoms were held in that search, so it can miss a state that is lower only once they have moved. At a charge of +3 the state that counts is that search's, with opposed moments and no net spin, and lies 2.13 eV below the state with no net spin from which the search began, which is part of its gain on relaxing. At a charge of −3 the state that counts is that search's, with opposed moments and no net spin, and lies 0.51 eV below the state with no net spin from which the search began, which is part of its gain on relaxing.", "With r²SCAN, VASP also relaxed the states that are stable or nearly so in a larger supercell, of 128 atoms whose images lie 12.0 Å apart, and corrected them likewise. That changed their energies by +0.19 eV at +2, +0.09 eV at +1, +0.03 eV at 0, +0.07 eV at −1 and 0.00 eV at −2. DD-RSH-CAM wasn't run in that cell, and its energies at those charges are given the same changes. Any other charge takes the change of the nearest one that was repeated.", "As the Fermi level rises through the gap, the defect's charge goes from +1 to 0, then −1. (+1/0) lies 0.32 eV above the valence-band top and 4.90 eV below the conduction-band bottom. (0/−1) lies 2.37 eV above the valence-band top and 2.85 eV below the conduction-band bottom.", "Counting from the valence-band top, the study from r²SCAN's energies, in HSE06's gap of 4.5 eV, has (+2/+1) at 0.11 eV; (+1/0) at 0.68 eV; (0/−1) at 2.72 eV. That puts (+2/+1) 4.42 eV, (+1/0) 3.85 eV and (0/−1) 1.81 eV below HSE06's conduction-band bottom.", "At a charge of −1, with two unpaired electrons and 92% of the atoms' spin on one Ni, it has 4 N at 2.01 to 2.05 Å, where In had 4 N at 2.07 to 2.11 Å. At a charge of 0, with three unpaired electrons and 76% of the atoms' spin on one Ni, it has 4 N at 1.91 to 1.95 Å, where In had 4 N at 2.07 to 2.11 Å. At a charge of +1, with two unpaired electrons and 66% of the atoms' spin on one Ni, it has 4 N at 1.88 to 2.01 Å, where In had 4 N at 2.07 to 2.11 Å.", "The defect's own relaxation in DD-RSH-CAM gained 2.23 eV at +3, 0.19 eV at +2, 0.13 eV at +1, 0.01 eV at 0, 0.03 eV at −1, 0.04 eV at −2 and 0.63 eV at −3.", "At a charge of 0 the defect can capture an electron from the conduction-band bottom, which frees 2.85 eV. The atoms then move, by 0.9 amu^½ Å in mass-weighted distance, and give 0.81 eV to phonons, so the emission peaks at 2.03 eV. Of that relaxation, 0.24 eV is the correction for the cell's size, mostly for the ions' polarisation beyond it. The motion and its forces are only those within the cell. By the forces that set off that motion, the phonons' mean energy is 89 meV, and so the Huang–Rhys factor is 9.1. That makes the band 0.63 eV wide at half its height in the cold, and 0.65 eV at 300 K. The two states' parabolas cross 1.3 eV up, which is the classical barrier to capture without light. Any error in DD-RSH-CAM's gap passes into these energies. Stiff modes rule the phonons' mean energy, so the Huang–Rhys factor is a lower bound. This isn't the light of a transition within Ni's own d or f shells, which wasn't calculated. This hybrid's light, as it's calculated here, wasn't checked against measurement.", "Where Ni has a partly filled d or f shell, its levels are less sure, since its starting structures and spins come from semilocal functionals, and a hybrid too can misplace such a shell.", "The search can miss holes that are trapped on separate anions, and the hybrid was given a further start for them only where its notes say so, on one choice of atoms. So a state with several holes may lie lower than any here, by some tenths of an eV or more, which would move or add levels on the valence band's side."]}, "run_times": ["HSE06 single point, with a search for lower states, in our DFT code, 2 runs (64 atoms): 89 to 165 s each on 8 vCPUs (AMD EPYC).", "HSE06 relaxation, with a search for lower states, in our DFT code, 10 runs (64 atoms): 68 to 1,730 s each on 8 vCPUs (AMD EPYC, Intel Xeon).", "HSE06 band edges of the host in our DFT code (16 atoms): 20 s on 16 vCPUs (AMD EPYC).", "HSE06 relaxation of the host's own cell in our DFT code (16 atoms): 82 s on 8 vCPUs (Intel Xeon).", "HSE06 band edges of the host in our DFT code (16 atoms): 69 s on 8 vCPUs (Intel Xeon).", "DD-RSH-CAM single point, with a search for lower states, in our DFT code, 2 runs (64 atoms): 201 to 803 s each on 8 vCPUs (AMD EPYC).", "DD-RSH-CAM relaxation, with a search for lower states, in our DFT code, 9 runs (64 atoms): 85 to 5,839 s each on 8 vCPUs (AMD EPYC, Intel Xeon).", "DD-RSH-CAM band edges of the host in our DFT code (16 atoms): 29 s on 16 vCPUs (AMD EPYC).", "DD-RSH-CAM relaxation of the host's own cell in our DFT code (16 atoms): 123 s on 8 vCPUs (Intel Xeon).", "DD-RSH-CAM band edges of the host in our DFT code (16 atoms): 55 s on 8 vCPUs (Intel Xeon).", "HSE06 single point of a reference in our DFT code, 2 runs (1 atoms): 24 to 205 s each on 8 vCPUs (AMD EPYC, Intel Xeon).", "r²SCAN single point, with a search for lower states, in our DFT code, 5 runs (64 atoms): 17 to 77 s each on 8 vCPUs (AMD EPYC, Intel Xeon).", "r²SCAN single point of a reference in our DFT code, 2 runs (1 atoms): 5 to 12 s each on 8 vCPUs (AMD EPYC, Intel Xeon)."]}